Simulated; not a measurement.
{"formula": "FeTiO3", "space_group": "R-3", "property": "the elastic constants, and the bulk, shear and Young's moduli", "method": {"name": "small strains, starting from the crystal as relaxed in PBE", "program": "our DFT code", "run_in": "PBE", "as_run": ["Our DFT code strained the relaxed crystal, in PBE."], "in_general": "The cell is strained slightly along each independent direction, its atoms are relaxed, and the elastic constants are read from the stresses, in the ground state's own method and magnetic order. The moduli are Hill's means for a dense polycrystal at 0 K. They say how a perfect crystal gives at first, and nothing of when it yields or breaks. Our DFT code, VASP or ABINIT gives the forces and stresses, and our own scripts fit the constants to them. Outside our DFT code they also relax the atoms, and they correct VASP's stress for its cutoff.", "caveats": ["The ground state's runs didn't search the filling of the open d or f shell, so a state of lower energy, perhaps with a gap, may have been missed."]}, "notes": ["Our DFT code strained the relaxed crystal, in PBE."], "caution": "Some of these results are doubtful; see the notes after them.", "structure": {"cell": {"a": 5.081, "c": 14.077}, "sites": [["Fe", "6c", 0, 0, 0.1488], ["Ti", "6c", 0, 0, 0.3524], ["O", "18f", 0.0159, 0.3645, 0.9204]], "relaxed_in": "PBE", "starting_structure": "a measured one from the Crystallography Open Database"}, "values": {"bulk_modulus_in_GPa": null, "shear_modulus_in_GPa": null, "Young's_modulus_in_GPa": null}, "notes_on_the_results": {"notes": ["Stiffness: no reliable result. A strained cell lies 1.0 meV per atom lower than it would if its stress were linear in the strain, so the stresses give no reliable elastic constants. That can happen where a strain lets an open shell's orbitals or spins settle into another state, or where the crystal is near an instability.", "A linear fit to the stresses all the same gives, in GPa, C₁₁ = 300, C₁₂ = 159, C₁₃ = 117, C₃₃ = 231, C₄₄ = 18.6, C₁₄ = −7.9, C₁₅ = 2.7 (atoms relaxed under strains of about 2%, x along a and y in the plane of a and b). Hill's mean of those gives a bulk modulus of 177 GPa and a shear modulus of 41.2 GPa. These numbers may be far off, and don't count as results."]}, "run_times": {"this_calculation": ["Our DFT code, PBE relaxation in a fixed cell for the elastic constants, 5 runs (10 atoms, 13×13×13 k-mesh, spin-polarised): from 76 s (3 steps) to 11 min (9 steps) on 16 vCPUs, summing to 29 min.", "Our DFT code, PBE single point for the elastic constants (10 atoms, 13×13×13 k-mesh, spin-polarised): 33 s on 16 vCPUs (Intel Xeon).", "Together these used 7.8 vCPU-hours."]}}